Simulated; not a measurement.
{"formula": "GdN", "space_group": "Fm-3m", "property": "relaxed structure and ground state", "method": {"name": "r²SCAN", "program": "ABINIT 10.8.3", "in_general": "The crystal is relaxed with density functional theory in ABINIT, a plane-wave PAW code, using r²SCAN, a meta-GGA functional, with spin. DFT starts from a learned potential's guess (PET-MAD or PET-OMat) where that lies near the starting structure, and from the starting structure too where the guess goes far. A few collinear magnetic orders are tried wherever a moment survives, and the relaxation keeps the starting symmetry unless such an order lowers it. All this is at 0 K, for perfectly ordered crystals, without zero-point energy, spin–orbit coupling, a Hubbard U or long-range dispersion forces. ABINIT's PAW files are the JTH set, which was made with PBE.", "caveats": ["With this program's PAW files, the formation energies of some oxides, nitrides and fluorides lay 0.04 to 0.07 eV per atom from another program's in tests."]}, "caution": "Some of these results are doubtful; see the notes after them.", "values": {"volume_Å3_per_atom": 15.61, "density_g_per_cm3": 9.11, "formation_energy_eV_per_atom": -1.714, "band_gap_eV": 0.0, "magnetic_order": "ferromagnetic", "net_spin_moment_μB_per_formula_unit": 7.0, "largest_atomic_spin_moment_μB": 6.9}, "structure": {"cell": {"a": 4.998}, "sites": [["Gd", "4a", 0, 0, 0], ["N", "4b", 0.5, 0.5, 0.5]], "relaxed_in": "r²SCAN", "starting_structure": "a measured one from the Crystallography Open Database", "before_relaxation": {"space_group": "Fm-3m", "cell": {"a": 4.999}, "sites": [["Gd", "4a", 0, 0, 0], ["N", "4b", 0.5, 0.5, 0.5]]}}, "measured": ["Measured at an unlisted temperature: a = 4.999 Å (Wyckoff, Crystal Structures, volume 1, 1963; COD 9008638). The relaxed volume is 0.1% smaller."], "notes_on_the_results": {"notes": ["Relaxed GdN: space group Fm-3m, 2 atoms in the primitive cell, 15.61 Å³ per atom, 9.11 g/cm³", "Neighbours: Gd has 6 N at 2.50 Å and 12 Gd at 3.53 Å [GdN₆ octahedron]. N has 6 Gd at 2.50 Å.", "Formation energy: −1.714 eV per atom, from ferromagnetic hcp Gd (space group P6_3/mmc) and N₂ molecules.", "Magnetism: undecided, since the states that were compared may fill their orbitals differently. The results here are for the one that ends lowest, which is ferromagnetic, with a net moment of 7.00 μB per formula unit (μ₀M = 2.613 T). The pairs that N bridges at over 140° are Gd–N–Gd at 5.00 Å (180°). The moments within atomic spheres, whose radii are about 0.4 of each atom's shortest bond and so grow with it, are Gd 6.90, N −0.14 μB.", "This is the lowest state found from five collinear starts. On the structure relaxed from parallel spins, rougher runs with fewer k-points give the states these energies in meV per Gd, by the share of Gd–Gd pairs that are opposed: 2/3 at 3.53 Å and 1/3 at 4.99 Å, −25; parallel, 0; half at 3.53 Å and all at 4.99 Å, +7.4; 1/3 at 3.53 Å and 1/3 at 4.99 Å, +27. With each relaxed and with the full k-points, the best other state lies 6.4 meV per Gd higher. The gap depends on that small lead: on the k-points of the final runs in r²SCAN, the opposed order at +6.4 meV per Gd has a gap of about 0.7 eV, where this one has none. The list leaves out further states, from +32 up.", "The rougher runs and the final ones disagree by far more than their k-points explain, so they probably reached different fillings of the orbitals. So the differences from parallel spins in the list aren't couplings of the spins and aren't counted as such, and the order is in doubt.", "Band gap (r²SCAN): none, as the valence and conduction bands overlap, by at least 0.49 eV. The density of states at the Fermi level, averaged over about 0.1 eV, is 0.03 per eV per atom. Its spin polarisation is 100%, in favour of the majority spin. It is a half-metal: the minority spin has a gap of 1.34 eV, with the Fermi level 0.90 eV above the gap's lower edge."], "on_the_method": {"caveats": ["The rougher runs and the final ones disagree by far more than their k-points explain, so they probably reached different fillings of the orbitals. So the differences from parallel spins in the list aren't couplings of the spins and aren't counted as such, and the order is in doubt."]}}, "run_times": {"this_calculation": ["ABINIT, r²SCAN single point, 10 runs (spin-polarised): from 68 s (2 atoms, 11×11×11 k-mesh, light settings) to 9.8 min (4 atoms, 338 k-points) on 16 vCPUs, summing to 54 min.", "The learned potential PET-OMat, finite-difference Hessian to precondition DFT's relaxation, 3 runs: from 8 s (2 atoms) to 9 s (4 atoms) on 4 vCPUs (Intel Xeon), summing to 25 s.", "ABINIT, r²SCAN relaxation, 3 runs (spin-polarised): from 3.4 min (2 atoms, 15×15×15 k-mesh, 2 steps) to 8.4 min (4 atoms, 338 k-points, 2 steps) on 16 vCPUs, summing to 20 min.", "ABINIT, r²SCAN single point with band energies (2 atoms, 15×15×15 k-mesh, bands at 531 k-points, spin-polarised): 4.2 min on 16 vCPUs (AMD EPYC).", "Together these used 21 vCPU-hours."]}}